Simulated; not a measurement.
{"material": "amorphous Sb₂₃Ge₇S₅₀Se₂₀", "nominal_atomic_percent": {"Ge": 7.0, "S": 50.0, "Sb": 23.0, "Se": 20.0}, "how_its_cells_were_made": "A learned potential (a NEP) cooled 6 melts of about 100 atoms (starting temperature 1200 K) at 0.7 K/ps, under 0.3 GPa, and another, PET-MAD, annealed them. VASP, in r²SCAN+rVV10 without spin, then relaxed each glass's atoms and volume at 0 K. The melts were cooled under a load, which was chosen to bring six trial glasses near their measured densities. So fast a quench leaves more disorder than a real glass has, and the composition may really crystallise or unmix.", "cell": "Number 6 of 6. One cell's values scatter about the glass's.", "atoms_in_the_cell": {"Ge": 7, "S": 51, "Sb": 24, "Se": 20}, "structure": {"method": "A learned potential's quench, last relaxed in r²SCAN+rVV10 by our DFT code.", "cubic_cell_side_angstrom": 14.195, "positions_angstrom": {"Ge": [[13.06, 12.47, 3.73], [11.79, 6.93, 2.73], [11.69, 12.79, 12.43], [6.15, 4.88, 8.27], [7.75, 3.73, 11.28], [6.91, 9.9, 13.93], [7.47, 3.42, 0.6]], "S": [[4.82, 10.68, 4.88], [2.48, 11.62, 13.99], [7.42, 6.52, 7.52], [6.33, 4.74, 1.86], [10.52, 13.56, 14.14], [13.15, 9.38, 5.7], [6.48, 11.55, 12.52], [8.34, 4.47, 4.21], [2.11, 8.25, 5.75], [5.26, 1.54, 2.98], [2.23, 12.72, 3.34], [8.55, 6.53, 3.41], [12.4, 11.22, 5.58], [3.13, 2.09, 5.38], [7.81, 9.41, 6.28], [12.78, 1.9, 1.45], [11.9, 8.56, 1.32], [3.08, 8.15, 13.21], [13.66, 7.95, 11.36], [4.87, 14.1, 7.47], [2.83, 3.07, 12.19], [13.51, 11.52, 1.78], [13.48, 4.73, 4.49], [12.31, 3.51, 8.07], [10.0, 4.08, 5.12], [9.38, 4.12, 9.78], [5.34, 7.4, 4.35], [0.27, 6.46, 8.3], [3.86, 14.1, 11.1], [11.3, 5.12, 1.56], [10.64, 13.28, 10.48], [10.99, 6.78, 7.5], [12.96, 0.03, 7.96], [10.85, 0.35, 5.14], [10.16, 7.28, 4.32], [6.79, 2.95, 7.4], [2.9, 5.23, 3.77], [11.07, 13.48, 3.39], [6.01, 2.22, 13.6], [13.79, 6.6, 3.67], [10.31, 8.39, 8.58], [5.28, 13.62, 3.2], [8.7, 4.42, 13.17], [9.0, 10.1, 0.48], [10.81, 1.12, 10.66], [1.67, 11.77, 6.82], [5.32, 10.1, 1.3], [6.7, 9.21, 9.71], [1.62, 2.69, 6.64], [10.66, 7.17, 12.44], [11.83, 10.58, 12.54]], "Sb": [[8.82, 2.0, 8.67], [4.28, 7.83, 1.2], [0.73, 12.96, 8.82], [4.64, 4.16, 5.13], [14.1, 10.68, 11.6], [12.81, 6.65, 13.46], [5.21, 11.83, 8.29], [9.28, 7.65, 0.29], [1.17, 13.14, 1.17], [13.12, 1.8, 9.67], [0.89, 9.56, 7.42], [12.3, 5.67, 9.28], [4.21, 3.87, 14.14], [1.51, 3.32, 3.15], [6.75, 9.46, 4.0], [1.35, 9.45, 0.19], [4.46, 8.65, 6.3], [8.29, 7.32, 9.67], [4.47, 1.48, 9.3], [11.72, 3.27, 3.26], [10.85, 1.81, 14.05], [8.13, 10.84, 10.85], [1.49, 6.88, 10.4], [0.69, 2.83, 13.42]], "Se": [[7.39, 1.43, 10.83], [1.87, 1.47, 8.48], [5.83, 5.02, 10.65], [3.57, 12.05, 10.34], [1.23, 4.73, 0.92], [2.52, 9.07, 9.46], [7.44, 12.72, 9.23], [12.62, 1.67, 5.26], [3.96, 5.22, 7.43], [7.82, 13.06, 5.64], [7.37, 13.09, 3.25], [3.48, 1.87, 1.7], [13.89, 13.51, 12.11], [13.23, 4.27, 12.01], [9.1, 11.11, 5.73], [0.63, 14.04, 4.22], [9.11, 2.1, 1.83], [13.2, 10.83, 9.12], [6.95, 7.7, 13.1], [2.26, 8.83, 2.49]]}}, "density": {"method": "The volume that VASP's r²SCAN+rVV10 gave after the learned potential's quench.", "known_error": "It was about 4% under the measured density in 32 chalcogenide glasses and films.", "g_per_cm3": 3.86}, "thermal_conductivity": {"method": "Calculated by the harmonic theory of Allen and Feldman, in r²SCAN+rVV10 without spin, by our plane-wave PAW DFT code. That relaxed the cell's atoms again at its volume, to 0.003 eV/Å, and found its force constants by perturbation theory, at 300 eV and Γ. They were interpolated to 4×4×4 wavevectors, with the long-ranged forces of the Born charges. A mode's diffusivity sums its couplings to the others by the heat flux, and we gave that sum's delta function a Gaussian's standard deviation of 0.46 meV, which is four spacings of the lower half of the modes. The modes have Bose–Einstein statistics, and the structure is frozen at every temperature. Anharmonicity, the long free paths of sound waves, any electrons' heat and a film's interfaces are left out.", "known_error": "It usually reads low, and it failed its check on changes. For about 35 chalcogenide glasses and films at room temperature, it gave a median of about 0.75 of the measured value, and 0.6 to 1.15 for eight in ten. Most bulk selenides read about 0.7, as did Ge₂Sb₂Te₅, the best-measured film, while one laboratory's films and two Te-rich glasses mostly read high. It followed the changes among bulk Ge–Ga–Se glasses, but among like tellurides it did worse than assuming none. Other temperatures are unchecked, and many such glasses soften or crystallise below 600 K.", "at_300_k_w_per_m_k": 0.161, "along_x_y_and_z_at_300_k_w_per_m_k": [0.172, 0.159, 0.152], "by_temperature_w_per_m_k": {"100 K": 0.139, "150 K": 0.151, "200 K": 0.156, "250 K": 0.159, "300 K": 0.161, "400 K": 0.163, "500 K": 0.164, "600 K": 0.164}}, "dielectric_response": {"method": "Perturbation theory in r²SCAN+rVV10 by our DFT code, on one shifted k-point, with the ions' part from the harmonic modes at Γ. One soft mode can dominate that part in a cell.", "known_error": "These weren't checked against measurements, and defect levels in a quenched cell's gap can inflate them. In 99 chalcogenide cells the electronic constant was a median 6% above that of a method in VASP, and the static one 9%. In this cell, the program warned that the k-points may be too few for this response.", "electronic_dielectric_constant": 7.84, "static_dielectric_constant": 15.9, "mean_born_charges_e": {"Ge": 2.58, "S": -1.34, "Sb": 3.01, "Se": -1.1}}, "run_times": ["r²SCAN+rVV10 relaxation, perturbation theory with a field and Allen–Feldman sums in our DFT code (102 atoms): 952 s on 16 vCPUs (AMD EPYC)."]}